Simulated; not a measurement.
{"formula": "C10H14O4", "space_group": "C2", "property": "electric field gradients and quadrupole couplings", "method": {"name": "r²SCAN+rVV10", "program": "dft", "known_error": "In our tests on 74 crystals, 83 quadrupole couplings of various elements lay typically 10% from the measured ones, and within 25% four times in five, though small ones can be far off."}, "notes": ["The gradients are for atoms at rest. Vzz is the tensor's principal value of largest size. A coupling is the size of eQVzz/h, for the isotope's tabulated quadrupole moment Q (Stone, IAEA, INDC(NDS)-0833, 2021). A site's number counts its element's sites in the structure's order.", "Our tests had no ²H. Where water or a CH₃, NH₃ or NH₄ group turns, a measured coupling is an average, and can be far smaller.", "The remaining notes are on the crystal's structure and ground state.", "In a crystal of molecules, the gap in r²SCAN+rVV10 was typically 35 to 45% narrower than by G₀W₀ in our tests."], "caution": "Some of these results are doubtful; see the notes after them.", "values": {"sites": {"C1": {"Vzz_1e21_V_per_m2": -0.62, "asymmetry": 0.81}, "C2": {"Vzz_1e21_V_per_m2": -0.65, "asymmetry": 0.75}, "C3": {"Vzz_1e21_V_per_m2": -4.01, "asymmetry": 0.59}, "C4": {"Vzz_1e21_V_per_m2": -3.93, "asymmetry": 0.59}, "C5": {"Vzz_1e21_V_per_m2": 0.89, "asymmetry": 0.9}, "C6": {"Vzz_1e21_V_per_m2": -1.0, "asymmetry": 0.53}, "C7": {"Vzz_1e21_V_per_m2": 0.89, "asymmetry": 0.83}, "C8": {"Vzz_1e21_V_per_m2": 4.01, "asymmetry": 0.2}, "C9": {"Vzz_1e21_V_per_m2": 4.2, "asymmetry": 0.16}, "C10": {"Vzz_1e21_V_per_m2": -4.03, "asymmetry": 0.63}, "H1": {"Vzz_1e21_V_per_m2": 2.78, "asymmetry": 0.02, "isotope": "2H", "quadrupole_coupling_size_MHz": 0.192, "highest_NQR_line_MHz": 0.145}, "H2": {"Vzz_1e21_V_per_m2": 2.57, "asymmetry": 0.05, "isotope": "2H", "quadrupole_coupling_size_MHz": 0.177, "highest_NQR_line_MHz": 0.135}, "H3": {"Vzz_1e21_V_per_m2": 2.66, "asymmetry": 0.04, "isotope": "2H", "quadrupole_coupling_size_MHz": 0.184, "highest_NQR_line_MHz": 0.14}, "H4": {"Vzz_1e21_V_per_m2": 2.66, "asymmetry": 0.03, "isotope": "2H", "quadrupole_coupling_size_MHz": 0.184, "highest_NQR_line_MHz": 0.139}, "H5": {"Vzz_1e21_V_per_m2": 2.73, "asymmetry": 0.03, "isotope": "2H", "quadrupole_coupling_size_MHz": 0.189, "highest_NQR_line_MHz": 0.143}, "H6": {"Vzz_1e21_V_per_m2": 2.79, "asymmetry": 0.02, "isotope": "2H", "quadrupole_coupling_size_MHz": 0.193, "highest_NQR_line_MHz": 0.146}, "H7": {"Vzz_1e21_V_per_m2": 2.62, "asymmetry": 0.06, "isotope": "2H", "quadrupole_coupling_size_MHz": 0.181, "highest_NQR_line_MHz": 0.138}, "H8": {"Vzz_1e21_V_per_m2": 2.77, "asymmetry": 0.02, "isotope": "2H", "quadrupole_coupling_size_MHz": 0.192, "highest_NQR_line_MHz": 0.145}, "H9": {"Vzz_1e21_V_per_m2": 2.76, "asymmetry": 0.02, "isotope": "2H", "quadrupole_coupling_size_MHz": 0.191, "highest_NQR_line_MHz": 0.144}, "H10": {"Vzz_1e21_V_per_m2": 2.78, "asymmetry": 0.01, "isotope": "2H", "quadrupole_coupling_size_MHz": 0.192, "highest_NQR_line_MHz": 0.145}, "H11": {"Vzz_1e21_V_per_m2": 2.7, "asymmetry": 0.07, "isotope": "2H", "quadrupole_coupling_size_MHz": 0.187, "highest_NQR_line_MHz": 0.144}, "H12": {"Vzz_1e21_V_per_m2": 2.59, "asymmetry": 0.05, "isotope": "2H", "quadrupole_coupling_size_MHz": 0.179, "highest_NQR_line_MHz": 0.137}, "H13": {"Vzz_1e21_V_per_m2": 2.7, "asymmetry": 0.07, "isotope": "2H", "quadrupole_coupling_size_MHz": 0.187, "highest_NQR_line_MHz": 0.143}, "H14": {"Vzz_1e21_V_per_m2": 2.64, "asymmetry": 0.05, "isotope": "2H", "quadrupole_coupling_size_MHz": 0.183, "highest_NQR_line_MHz": 0.139}, "O1": {"Vzz_1e21_V_per_m2": 17.1, "asymmetry": 0.87, "Vzz_axis": "at 35° to its shortest bond (to C)", "isotope": "17O", "quadrupole_coupling_size_MHz": 10.6, "highest_NQR_line_MHz": 2.86}, "O2": {"Vzz_1e21_V_per_m2": 17.5, "asymmetry": 0.98, "isotope": "17O", "quadrupole_coupling_size_MHz": 10.8, "highest_NQR_line_MHz": 2.87}, "O3": {"Vzz_1e21_V_per_m2": 16.8, "asymmetry": 0.94, "Vzz_axis": "at 34° to its shortest bond (to C)", "isotope": "17O", "quadrupole_coupling_size_MHz": 10.4, "highest_NQR_line_MHz": 2.77}, "O4": {"Vzz_1e21_V_per_m2": -17.2, "asymmetry": 0.98, "isotope": "17O", "quadrupole_coupling_size_MHz": 10.6, "highest_NQR_line_MHz": 2.82}}}, "structure": {"cell": {"a": 10.268, "b": 5.731, "c": 14.888, "beta": 93.41}, "sites": [["C", "4c", -0.0017, 0, 0.2449], ["C", "4c", 0.0061, 0.0003, 0.6518], ["C", "4c", 0.0114, 0.7425, 0.3761], ["C", "4c", 0.0306, 0.7461, 0.7792], ["C", "4c", 0.0877, 0.2025, 0.9021], ["C", "4c", 0.1115, 0.136, 0.8043], ["C", "4c", 0.1106, 0.1206, 0.3973], ["C", "4c", 0.1646, 0.0198, 0.9574], ["C", "4c", 0.2096, 0.9241, 0.4056], ["C", "4c", 0.2245, 0.9576, 0.8147], ["H", "4c", 0.0157, 0.2069, 0.0853], ["H", "4c", 0.0159, 0.6765, 0.1621], ["H", "4c", 0.0618, 0.672, 0.5814], ["H", "4c", 0.0948, 0.0521, 0.2249], ["H", "4c", 0.0996, 0.0677, 0.6318], ["H", "4c", 0.0861, 0.1773, 0.4643], ["H", "4c", 0.1079, 0.8596, 0.9665], ["H", "4c", 0.1279, 0.3753, 0.9172], ["H", "4c", 0.1383, 0.289, 0.7663], ["H", "4c", 0.1445, 0.2722, 0.3612], ["H", "4c", 0.2026, 0.0818, 0.0229], ["H", "4c", 0.1936, 0.483, 0.2275], ["H", "4c", 0.2182, 0.4446, 0.5385], ["H", "4c", 0.2412, 0.4011, 0.6573], ["O", "4c", 0.0101, 0.6081, 0.2946], ["O", "4c", 0.1329, 0.7208, 0.4238], ["O", "4c", 0.1696, 0.7331, 0.794], ["O", "4c", 0.2262, 0.4686, 0.0954]], "relaxed_in": "r²SCAN+rVV10", "starting_structure": "a measured one from the Crystallography Open Database"}, "ground_state": {"method": "r²SCAN+rVV10", "program": "dft", "energy_above_hull_meV_per_atom": 200, "magnetic_order": "none"}, "notes_on_the_results": {"notes": ["By Löwdin's projections, O1's p orbital along the axis of Vzz holds 1.25 electrons, and the two across it 1.74 each on average; O2's p orbital along the axis of Vzz holds 1.25 electrons, and the two across it 1.74 each on average; O4's p orbital along the axis of Vzz holds 1.86 electrons, and the two across it 1.44 each on average. These counts move charge from anions to cations, so they compare only between sites with like neighbours, and to about 0.03 electron. In our tests such counts followed large changes of a gradient, but not always those of about 10%.", "Where the asymmetry is near 1, Vzz's sign and axis say little.", "The remaining notes are on the crystal's structure and ground state.", "Its volume ends 7% smaller than in the measured structure from which it began. The calculation leaves out thermal and zero-point expansion.", "Another structure of this formula, in space group Pbcn, made of separate C₁₀H₁₄O₄ molecules whose atoms are bonded differently, lies 41 meV per atom below the crystal."]}, "run_times": {"this_property": ["r²SCAN+rVV10 single point with electric field gradients (56 atoms, 98 k-points): 16 s on 16 vCPUs (AMD EPYC).", "r²SCAN+rVV10 single point (56 atoms, 98 k-points): 33 s on 16 vCPUs (AMD EPYC).", "Together these used 13 vCPU-minutes."]}}